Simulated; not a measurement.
{"subject": "A step of wet etching: the Si–Si bond of SiH(SiH₃)₂–SiH₃, attacked in water by HF with H₃O⁺, with 3 further water molecules", "context": "The cluster is a free molecule that stands for one site of silicon, with no lattice to hold it. The etchant is met in acidified HF. Clusters and etchants are crossed systematically, so this needn't be a workable etch, and one step's rate isn't a film's etch rate.", "cluster_smiles": "[SiH3][SiH:1]([SiH3])[SiH3:2]", "etchant_smiles": "[FH:3].[OH3+]", "numbered_atoms": "1 is the centre, 2 leaves it, and 3 or an atom like it attacks. Protons on N, O, S and halogens are free to move, so the names are of the starting forms.", "total_charge": 1, "method": {"search": "A learned potential (OrbMol-v2), with a correction for the solvent that we fitted to DFT, searched at random for the complexes, intermediates and saddles, with protons passing directly or by way of the other molecules. It kept only paths on which the named etchant breaks the named bond, though a water may bind the centre too, and which leave the cluster's other bonds whole. So an attack by another of the molecules, on another bond or on a capping group may be faster. Most of that search ran on a quicker network that we taught to copy the potential, which then refined the lowest. All structures are closed shells, so no path by way of radicals, or of the solid's own electrons and holes, was searched.", "structures_and_vibrations": "B3LYP-D4 in PySCF, in a C-PCM continuum of water with SMD's radii (but at least 2 Å for metals), then converged the lowest candidates, followed each saddle downhill to both its ends by relaxations in short steps, and gave the vibrations, by differences of its forces. Its basis is def2-SVP on H to F, and def2-TZVP on heavier atoms without the main groups' f functions, with diffuse functions on N, chalcogens and halogens. Every structure, vibration and energy here is from DFT or beyond. ", "energies": "Final energies are single points by PySCF, in the def2-TZVPD basis with density fitting, in SMD's continuum of water at 25 °C, with SMD18's radii for Br and I and at least 2 Å for each metal. Elements past Kr have def2's scalar-relativistic core potentials, and there is no other relativity, no spin–orbit coupling and no counterpoise correction. The second continuum is C-PCM, with 1.2 times the van der Waals radii (1.32 Å for H, and at least 2.4 Å for metals) and no surface tensions. The values in a vacuum are on the same structures. There most ions with two or more negative charges don't bind their last electrons, which only the basis holds in. CCSD(T) is a composite estimate of its basis limit in a vacuum, with ωB97M-V's solvation energy added: Hartree–Fock in quadruple zeta, MP2's correlation extrapolated from triple and quadruple zeta (both by PySCF), and Psi4's DLPNO-CCSD(T) less its local MP2 in triple zeta, with its normal cut-offs, but for a tight one on pairs and looser ones on triples. The bases are jun-cc-pV(n+d)Z for H, B to F and Al to Cl, cc-pwCVnZ for the d block, and aug-cc-pwCVnZ less its highest diffuse shell for the heavier p block, with core potentials from Cu on. The d block's outer cores and the heavier p block's d shells are correlated, and other cores are frozen. On 14 small reactions of ours, the local approximation was 0.014 eV (0.6% of their mean size) from canonical CCSD(T) on average, and at most 0.04 eV (3%), and bound every complex a little too weakly.", "charges_and_bond_orders": "Charges, Wiberg's bond orders (both in intrinsic atomic orbitals) and frontier levels are ωB97M-V's in SMD. Atoms are numbered by their lines in that point's own structure, and angles are in degrees.", "free_energies": "A free energy adds to each method's energy the zero-point and thermal terms of a rigid rotor and harmonic oscillator, with Grimme's free-rotor entropy for soft modes, at 1 mol/L. Each state is the lowest arrangement that was found for it, with no symmetry number or entropy of conformers, so values are for one bond. Changes of conformer and of hydrogen bonds, the moves of protons away from an intermediate's centre or within the reactants' and products' complexes, and a metal's uptake of water are all taken to be fast.", "barriers_and_rates": "The barrier is the largest rise in free energy along the path, from the separate reactants, their complex, or any intermediate that is reached before that rise's top. B3LYP-D4, with estimated thermal terms, judges which minima off the path are so reached. But where such a minimum seemed deep enough to raise the barrier, and its way in lay within about 30 kJ/mol of that top, ωB97M-V at 25 °C settles it for all methods. Every method's barrier is along the path that is lowest by ωB97M-V, which needn't be its own lowest. Rates are Eyring's, with no tunnelling or recrossing. The continuum is that of pure water at 25 °C at every temperature, which is a rough stand-in for a hot or concentrated bath, and its own entropy is counted in the energy. Bringing molecules together costs a gas's entropy here, so a barrier from the separate reactants probably grows too fast with temperature, by roughly 15 kJ/mol in 100 K, and these rates give no reliable activation energy."}, "known_errors": "These calculations missed their check against measurements, in every method. On 31 measured rates of molecules in water, ωB97M-V's barriers are 13 kJ/mol (17%) off on average, which is over a hundredfold in rate. It orders 49 of 53 clearly different pairs of molecules' rates rightly, but its differences are about as far off as the measured ones are large. Against 19 etch rates of Si, Ge and their compounds, each taken as one site's barrier, it's 27 kJ/mol (30%) off, and orders only 16 of 21 clear pairs rightly, so it doesn't predict selectivities. Its 22 activation energies are 30 kJ/mol (51%) too low on average. No molecule tested an oxidation, fluoride's attack on Si, or any bond of Si or Ge but Si–O, and nothing tested HfO₂, ZrO₂, a low-k film or any III–V compound but AlN. For Si–Si and Si–H bonds, ωB97M-V's barriers are 4 kJ/mol (5%) off on average against five etch rates of silicon, in baths with no oxidant. In our own tests, three new searches in place of the one, with an earlier and less thorough way of following them up, moved 102 barriers by 4 kJ/mol (6%) on average, 13 of them by over 10, and by at most 26. Converging and vibrating the structures again in a triple-zeta basis on every atom moved 21 smaller cases' barriers by 1.2 kJ/mol (1.4%) on average, and by at most 4. The forces leave out the grid's response. Adding it, on a finer grid, moved 34 structures' free energies by 0.3 kJ/mol on average (0.4% of a typical barrier), and by at most 3.", "separate_reactants": {"about": "The zero of every level is the cluster alone at 1 mol/L, and the etchant together with its waters at 1 mol/L, each in the continuum. That leaves out the coming together of HF and H₃O⁺ from a dilute bath, whose free energy is +21 kJ/mol by ωB97M-V at 1 mol/L, from three waters round each.", "cluster": {"centre": "Si2", "centre's_charge": -0.0, "centre's_neighbours": [{"atoms": "Si2–Si4", "group": "SiH₃, which leaves", "length_ang": 2.346, "bond_order": 1.0, "charge": 0.41}, {"atoms": "Si2–Si1", "group": "SiH₃", "length_ang": 2.346, "bond_order": 1.0, "charge": 0.41, "angle_from_the_leaving_atom": 110}, {"atoms": "Si2–Si3", "group": "SiH₃", "length_ang": 2.346, "bond_order": 1.0, "charge": 0.41, "angle_from_the_leaving_atom": 110}, {"atoms": "Si2–H8", "group": "H", "length_ang": 1.491, "bond_order": 0.96, "charge": -0.09, "angle_from_the_leaving_atom": 109}], "highest_filled_eV": -9.767, "lowest_empty_eV": 1.078}, "etchant_with_its_waters": {"molecules": "HF + H₃O⁺ + 3 H₂O", "highest_filled_eV": -12.274, "imaginary_modes_counted_as_real_per_cm": ["30i"]}}, "mechanism": "associative: the centre takes a new group, and the bond breaks afterwards", "lowest_path_found": [{"point": "the reactants' complex", "molecules": "Si₄H₁₀ + HF + H₃O⁺ + 3 H₂O", "free_energy_at_25_C_kJ_per_mol": {"ωB97M-V": 32.0, "PBE0-D3(BJ)": 30.6, "r²SCAN-D4": 32.2, "LC-ωPBE-D3(BJ)": 30.1, "ωB97M-V in C-PCM": 39.0}, "energy_without_thermal_terms_by_ωB97M-V_kJ_per_mol": -20.2, "centre": "Si2", "centre's_charge": -0.01, "centre's_neighbours": [{"atoms": "Si2–Si4", "group": "SiH₃, which leaves", "length_ang": 2.346, "bond_order": 1.0, "charge": 0.41}, {"atoms": "Si2–Si1", "group": "SiH₃", "length_ang": 2.346, "bond_order": 1.0, "charge": 0.41, "angle_from_the_leaving_atom": 109}, {"atoms": "Si2–Si3", "group": "SiH₃", "length_ang": 2.346, "bond_order": 1.0, "charge": 0.42, "angle_from_the_leaving_atom": 110}, {"atoms": "Si2–H13", "group": "H", "length_ang": 1.486, "bond_order": 0.96, "charge": -0.1, "angle_from_the_leaving_atom": 109}]}, {"point": "saddle 1", "what": "Between the two ends of its descents, Si2–F5 forms, H20 moves from F5 to O7, H21 moves from O6 to O8, H22 moves from O6 to O9 and H25 moves from O7 to O6.", "unstable_mode_per_cm": "89i", "that_mode_mostly_changes": ["O6–H22", "O9–H22", "O7–H25", "Si2–F5"], "free_energy_at_25_C_kJ_per_mol": {"ωB97M-V": 138.9, "PBE0-D3(BJ)": 139.6, "r²SCAN-D4": 137.4, "LC-ωPBE-D3(BJ)": 143.5, "ωB97M-V in C-PCM": 169.0}, "energy_without_thermal_terms_by_ωB97M-V_kJ_per_mol": 89.4, "centre": "Si2", "centre's_charge": 0.27, "centre's_neighbours": [{"atoms": "Si2–Si4", "group": "SiH₃, which leaves", "length_ang": 2.345, "bond_order": 0.97, "charge": 0.4}, {"atoms": "Si2–Si1", "group": "SiH₃", "length_ang": 2.341, "bond_order": 0.98, "charge": 0.37, "angle_from_the_leaving_atom": 120}, {"atoms": "Si2–Si3", "group": "SiH₃", "length_ang": 2.42, "bond_order": 0.88, "charge": 0.24, "angle_from_the_leaving_atom": 99}, {"atoms": "Si2–F5", "group": "F", "length_ang": 2.043, "bond_order": 0.2, "charge": -0.69, "hydrogen_bonds_accepted": 1, "angle_from_the_leaving_atom": 82}, {"atoms": "Si2–H13", "group": "H", "length_ang": 1.503, "bond_order": 0.86, "charge": -0.17, "angle_from_the_leaving_atom": 119}], "other_changing_bonds": [{"atoms": "F5–H20", "length_ang": 1.531, "bond_order": 0.15}, {"atoms": "O6–H21", "length_ang": 1.456, "bond_order": 0.23}, {"atoms": "O6–H22", "length_ang": 1.319, "bond_order": 0.32}, {"atoms": "O6–H25", "length_ang": 1.062, "bond_order": 0.59}, {"atoms": "O7–H25", "length_ang": 1.435, "bond_order": 0.25}, {"atoms": "O8–H21", "length_ang": 1.057, "bond_order": 0.59}, {"atoms": "O9–H22", "length_ang": 1.121, "bond_order": 0.5}], "other_imaginary_modes_counted_as_real_per_cm": ["43i"]}, {"point": "intermediate 1", "what": "an adduct", "molecules": "Si₄H₁₀F⁻ + 2 H₃O⁺ + 2 H₂O", "free_energy_at_25_C_kJ_per_mol": {"ωB97M-V": 135.7, "PBE0-D3(BJ)": 140.4, "r²SCAN-D4": 142.9, "LC-ωPBE-D3(BJ)": 148.5, "ωB97M-V in C-PCM": 174.1}, "energy_without_thermal_terms_by_ωB97M-V_kJ_per_mol": 65.7, "centre": "Si2", "centre's_charge": 0.45, "centre's_neighbours": [{"atoms": "Si2–Si4", "group": "SiH₃, which leaves", "length_ang": 2.516, "bond_order": 0.75, "charge": 0.15}, {"atoms": "Si2–Si1", "group": "SiH₃", "length_ang": 2.345, "bond_order": 0.96, "charge": 0.33, "angle_from_the_leaving_atom": 88}, {"atoms": "Si2–Si3", "group": "SiH₃", "length_ang": 2.344, "bond_order": 0.96, "charge": 0.35, "angle_from_the_leaving_atom": 89}, {"atoms": "Si2–F5", "group": "F", "length_ang": 1.784, "bond_order": 0.34, "charge": -0.71, "hydrogen_bonds_accepted": 0, "angle_from_the_leaving_atom": 173}, {"atoms": "Si2–H13", "group": "H", "length_ang": 1.512, "bond_order": 0.83, "charge": -0.19, "angle_from_the_leaving_atom": 85}]}, {"point": "saddle 2", "what": "Between the two ends of its descents, Si2–Si4 breaks and H29 moves from O9 to Si4.", "unstable_mode_per_cm": "187i", "that_mode_mostly_changes": ["Si4–H29", "O9–H29"], "free_energy_at_25_C_kJ_per_mol": {"ωB97M-V": 145.8, "PBE0-D3(BJ)": 154.3, "r²SCAN-D4": 152.4, "LC-ωPBE-D3(BJ)": 162.4, "ωB97M-V in C-PCM": 171.1}, "energy_without_thermal_terms_by_ωB97M-V_kJ_per_mol": 87.3, "centre": "Si2", "centre's_charge": 0.67, "centre's_neighbours": [{"atoms": "Si2–Si4", "group": "SiH₃, which leaves", "length_ang": 3.265, "bond_order": 0.14, "charge": -0.12}, {"atoms": "Si2–Si1", "group": "SiH₃", "length_ang": 2.352, "bond_order": 0.97, "charge": 0.36, "angle_from_the_leaving_atom": 85}, {"atoms": "Si2–Si3", "group": "SiH₃", "length_ang": 2.351, "bond_order": 0.97, "charge": 0.37, "angle_from_the_leaving_atom": 83}, {"atoms": "Si2–F5", "group": "F", "length_ang": 1.671, "bond_order": 0.55, "charge": -0.62, "hydrogen_bonds_accepted": 0, "angle_from_the_leaving_atom": 163}, {"atoms": "Si2–H13", "group": "H", "length_ang": 1.484, "bond_order": 0.91, "charge": -0.14, "angle_from_the_leaving_atom": 61}], "other_changing_bonds": [{"atoms": "Si4–H29", "length_ang": 2.057, "bond_order": 0.32}, {"atoms": "O9–H29", "length_ang": 1.095, "bond_order": 0.55}], "other_imaginary_modes_counted_as_real_per_cm": ["19i"]}, {"point": "the products' complex", "molecules": "Si₃H₇F + SiH₄ + H₃O⁺ + 3 H₂O", "free_energy_at_25_C_kJ_per_mol": {"ωB97M-V": -33.7, "PBE0-D3(BJ)": -2.1, "r²SCAN-D4": -12.2, "LC-ωPBE-D3(BJ)": -16.7, "ωB97M-V in C-PCM": -26.5}, "energy_without_thermal_terms_by_ωB97M-V_kJ_per_mol": -89.9, "centre": "Si2", "centre's_charge": 0.72, "centre's_neighbours": [{"atoms": "Si2–Si4", "group": "SiH₄, which leaves", "length_ang": 4.601, "bond_order": 0, "charge": 0.58}, {"atoms": "Si2–Si1", "group": "SiH₃", "length_ang": 2.352, "bond_order": 0.97, "charge": 0.36}, {"atoms": "Si2–Si3", "group": "SiH₃", "length_ang": 2.355, "bond_order": 0.97, "charge": 0.36}, {"atoms": "Si2–F5", "group": "F", "length_ang": 1.665, "bond_order": 0.56, "charge": -0.61, "hydrogen_bonds_accepted": 0}, {"atoms": "Si2–H13", "group": "H", "length_ang": 1.483, "bond_order": 0.92, "charge": -0.14}]}], "barrier": {"at_25_C_kJ_per_mol": {"ωB97M-V": 145.8, "PBE0-D3(BJ)": 154.3, "r²SCAN-D4": 152.4, "LC-ωPBE-D3(BJ)": 162.4, "ωB97M-V in C-PCM": 174.1}, "range_over_the_methods_kJ_per_mol": 28.3, "that_range_as_percent_of_ωB97M-V's_barrier": 19, "by_ωB97M-V_it_runs": "from the separate reactants to saddle 2", "its_parts_by_ωB97M-V_kJ_per_mol": {"energy_in_a_vacuum": 232.9, "the_continuum": -145.5, "zero_point_energy": 6.6, "thermal_enthalpy": 1.8, "minus_T_times_entropy": 50.0}, "the_same_rise_by_the_structures'_B3LYP-D4_kJ_per_mol": 167.3}, "rates": [{"celsius": 25, "barrier_by_ωB97M-V_kJ_per_mol": 145.8, "log10_of_the_rate_per_second_with_1_mol_per_L_of_etchant_with_its_parts_together": {"ωB97M-V": -12.7, "PBE0-D3(BJ)": -14.2, "r²SCAN-D4": -13.9, "LC-ωPBE-D3(BJ)": -15.7, "ωB97M-V in C-PCM": -17.7}}, {"celsius": 80, "barrier_by_ωB97M-V_kJ_per_mol": 155.2, "log10_of_the_rate_per_second_with_1_mol_per_L_of_etchant_with_its_parts_together": {"ωB97M-V": -10.1, "PBE0-D3(BJ)": -11.4, "r²SCAN-D4": -11.1, "LC-ωPBE-D3(BJ)": -12.6, "ωB97M-V in C-PCM": -14.3}}], "another_path": {"mechanism": "direct: no adduct of the new group was found to lie on the path", "points": ["the reactants' complex", {"point": "saddle 3", "what": "Between the two ends of its descents, Si2–F5 forms, Si2–Si4 breaks, H25 moves from O9 to O7, H27 moves from O8 to Si4 and H29 moves from F5 to O9.", "unstable_mode_per_cm": "140i", "that_mode_mostly_changes": ["Si4–H27", "Si2–Si4"], "free_energy_at_25_C_kJ_per_mol": {"ωB97M-V": 148.2, "PBE0-D3(BJ)": 153.0, "r²SCAN-D4": 151.9, "LC-ωPBE-D3(BJ)": 162.3, "ωB97M-V in C-PCM": 168.9}, "energy_without_thermal_terms_by_ωB97M-V_kJ_per_mol": 90.1, "centre": "Si2", "centre's_charge": 0.6, "centre's_neighbours": [{"atoms": "Si2–Si4", "group": "SiH₃, which leaves", "length_ang": 3.208, "bond_order": 0.22, "charge": -0.11}, {"atoms": "Si2–Si1", "group": "SiH₃", "length_ang": 2.352, "bond_order": 0.97, "charge": 0.39, "angle_from_the_leaving_atom": 77}, {"atoms": "Si2–Si3", "group": "SiH₃", "length_ang": 2.343, "bond_order": 0.98, "charge": 0.37, "angle_from_the_leaving_atom": 75}, {"atoms": "Si2–F5", "group": "F", "length_ang": 1.709, "bond_order": 0.48, "charge": -0.6, "hydrogen_bonds_accepted": 1, "angle_from_the_leaving_atom": 174}, {"atoms": "Si2–H13", "group": "H", "length_ang": 1.479, "bond_order": 0.92, "charge": -0.14, "angle_from_the_leaving_atom": 87}], "other_changing_bonds": [{"atoms": "Si4–H27", "length_ang": 2.08, "bond_order": 0.27}, {"atoms": "O7–H25", "length_ang": 1.082, "bond_order": 0.56}, {"atoms": "O8–H27", "length_ang": 1.082, "bond_order": 0.57}, {"atoms": "O9–H25", "length_ang": 1.386, "bond_order": 0.27}]}, "the products' complex"], "barrier_at_25_C_kJ_per_mol": {"ωB97M-V": 148.2, "PBE0-D3(BJ)": 153.0, "r²SCAN-D4": 151.9, "LC-ωPBE-D3(BJ)": 162.3, "ωB97M-V in C-PCM": 168.9}}, "net_reaction": {"about": "That bond's reaction with the neutral reagent, between separate molecules in the continuum with no explicit water, each at 1 mol/L but for water, which is pure. Against eight measured equilibria, ωB97M-V's net reactions are 28 kJ/mol (109%) too favourable for the four in which HF replaces a borate's OH, and 6 (47%) off on average for the rest. Against the NBS tables (Wagman et al., J. Phys. Chem. Ref. Data 11, Suppl. 2, 1982), ωB97M-V in SMD hydrates a lone HF 14 kJ/mol (43%) too weakly, and a water 4 kJ/mol (16%) too strongly, which by itself makes the side with HF too high.", "smiles": "F + [SiH3][SiH]([SiH3])[SiH3] >> F[SiH]([SiH3])[SiH3] + [SiH4]", "free_energy_at_25_C_kJ_per_mol": {"ωB97M-V": -92.4, "PBE0-D3(BJ)": -68.5, "r²SCAN-D4": -85.0, "LC-ωPBE-D3(BJ)": -76.4, "CCSD(T)": -84.6, "ωB97M-V in C-PCM": -93.7}, "energy_without_thermal_terms_by_ωB97M-V_kJ_per_mol": -83.6}, "starts_in_the_search": 8202, "series": ["Si–SiH₃, with H or SiH₃ on the centre, in which what changes is the number of SiH₃ groups on the centre", "SiH–SiH₃, with SiH₃ or GeH₃ on the centre, in which what changes is the number of GeH₃ groups on the centre", "MH with three M′H₃ groups, one of which leaves, in which what changes is the elements M and M′", "SiH–SiH₃, with SiH₃ or OSiH₃ on the centre, in which what changes is the number of OSiH₃ groups on the centre", "SiH(SiH₃)₂–SiH₃ with each etchant"], "structures_ang": {"the separate cluster": ["Si -0.854 -2.035 -0.219", "Si -0.554 0.232 0.304", "Si -0.176 1.452 -1.663", "Si 1.281 0.477 1.745", "H 0.366 -2.557 -0.890", "H -1.093 -2.835 1.012", "H -2.010 -2.222 -1.136", "H -1.780 0.748 0.977", "H 1.048 0.942 -2.337", "H 0.017 2.896 -1.365", "H -1.322 1.314 -2.602", "H 1.491 1.907 2.096", "H 1.077 -0.292 3.001", "H 2.510 -0.028 1.078"], "the reactants' complex": ["Si -1.053 2.605 -0.632", "Si -0.400 0.481 -1.385", "Si -1.652 -0.125 -3.275", "Si 1.883 0.515 -1.923", "F -1.852 -1.851 2.142", "O 2.008 -1.633 1.054", "O -1.371 0.455 2.412", "O 1.299 0.746 2.131", "O 0.004 -2.999 0.803", "H -0.201 3.049 0.503", "H -2.472 2.606 -0.189", "H -0.907 3.591 -1.736", "H -0.641 -0.516 -0.311", "H -1.255 -1.473 -3.762", "H -3.106 -0.149 -2.963", "H -1.424 0.855 -4.370", "H 2.371 -0.842 -2.285", "H 2.692 1.026 -0.785", "H 2.101 1.415 -3.088", "H 1.537 1.498 1.564", "H 2.640 -2.058 1.656", "H 1.782 -0.753 1.460", "H 0.922 -2.372 0.921", "H -1.627 0.771 3.294", "H -1.639 -0.811 2.280", "H 1.745 0.916 2.977", "H -0.390 0.605 2.334", "H -0.249 -2.994 -0.138", "H -0.746 -2.560 1.312"], "saddle 1": ["Si 0.983 0.564 -1.319", "Si 1.203 0.705 1.008", "Si 1.026 3.116 1.102", "Si 3.313 0.468 2.004", "F 1.251 -1.335 1.106", "O -2.381 -1.781 -0.617", "O -0.226 -2.959 -0.173", "O -2.458 0.116 1.027", "O -2.528 -0.903 -2.889", "H 1.890 1.553 -1.965", "H 1.269 -0.767 -1.918", "H -0.407 0.938 -1.717", "H -0.033 0.501 1.839", "H 2.132 3.838 0.395", "H -0.237 3.672 0.514", "H 1.056 3.647 2.504", "H 4.019 1.771 2.168", "H 3.180 -0.130 3.362", "H 4.206 -0.419 1.209", "H 0.380 -2.322 0.322", "H -2.444 -0.677 0.329", "H -2.450 -1.326 -1.853", "H -3.109 -2.408 -0.455", "H 0.236 -3.179 -0.997", "H -1.469 -2.300 -0.452", "H -2.736 0.933 0.568", "H -1.532 0.263 1.350", "H -2.110 -1.513 -3.525", "H -2.024 -0.066 -2.927"], "intermediate 1": ["Si 0.824 -0.970 1.464", "Si -1.241 -1.398 0.439", "Si -2.799 -2.706 1.605", "Si -2.135 0.645 1.604", "F -0.646 -2.743 -0.571", "O 0.482 2.601 -0.758", "O 2.908 1.713 -0.643", "O 2.437 -0.379 -2.088", "O 0.031 0.593 -2.324", "H 1.985 -1.767 0.965", "H 1.209 0.463 1.342", "H 0.700 -1.250 2.924", "H -1.639 -0.678 -0.830", "H -4.190 -2.350 1.200", "H -2.675 -4.185 1.441", "H -2.695 -2.418 3.064", "H -1.965 0.787 3.091", "H -1.502 1.914 1.083", "H -3.601 0.914 1.398", "H 0.325 3.502 -1.088", "H -0.072 2.497 0.041", "H 1.985 2.152 -0.628", "H 2.951 -0.468 -2.909", "H 3.535 2.321 -1.080", "H 2.824 0.868 -1.214", "H 2.516 -1.232 -1.626", "H 0.933 0.122 -2.294", "H 0.137 1.436 -1.756", "H -0.621 0.016 -1.849"], "saddle 2": ["Si -0.908 -1.369 1.432", "Si -1.728 0.760 2.003", "Si -0.459 2.691 1.567", "Si -2.482 1.024 -1.163", "F -1.828 0.716 3.671", "O 0.814 -2.050 -2.208", "O 2.570 0.320 0.249", "O 2.873 -2.048 -0.673", "O 0.558 0.519 -1.521", "H -0.723 -2.159 2.683", "H 0.402 -1.297 0.748", "H -1.866 -2.103 0.566", "H -3.149 0.928 1.611", "H -1.322 3.763 1.006", "H 0.113 3.195 2.849", "H 0.667 2.442 0.637", "H -2.501 1.116 -2.677", "H -3.225 2.288 -0.810", "H -3.544 -0.024 -0.944", "H 0.972 -2.277 -3.141", "H 0.071 -2.607 -1.918", "H 3.317 0.930 0.126", "H 2.802 -2.716 0.034", "H 2.331 0.376 1.191", "H 2.811 -1.114 -0.242", "H 2.060 -2.144 -1.292", "H 1.238 0.568 -0.788", "H 0.586 -0.425 -1.859", "H -0.452 0.697 -1.135"], "the products' complex": ["Si 1.418 -2.017 1.427", "Si 1.050 -2.002 -0.897", "Si -0.814 -0.800 -1.690", "Si -2.536 -1.854 1.983", "F 0.719 -3.585 -1.290", "O -0.177 1.937 1.164", "O 1.311 2.400 -2.298", "O -0.599 3.276 -1.014", "O 1.757 0.596 -0.338", "H 1.148 -3.372 1.980", "H 2.827 -1.656 1.735", "H 0.525 -1.050 2.113", "H 2.287 -1.727 -1.668", "H -1.332 0.137 -0.665", "H -1.896 -1.756 -2.045", "H -0.458 -0.026 -2.907", "H -2.104 -2.424 3.282", "H -2.304 -0.389 1.980", "H -3.978 -2.131 1.767", "H 1.625 1.705 -1.658", "H -1.751 -2.479 0.889", "H -0.877 1.307 1.407", "H 1.189 1.058 0.319", "H 2.659 0.642 0.017", "H 0.003 2.454 1.966", "H 0.229 2.932 -1.630", "H -0.519 2.780 -0.126", "H 2.030 3.048 -2.370", "H -1.435 2.998 -1.431"], "saddle 3": ["Si -0.418 3.361 1.216", "Si -0.444 1.292 0.098", "Si -1.805 -0.452 0.870", "Si 0.759 0.544 2.975", "F -1.242 1.745 -1.344", "O 1.043 -2.567 -0.992", "O 0.674 -1.151 -3.167", "O 2.226 -1.122 0.808", "O -1.585 -0.164 -3.248", "H -0.528 4.432 0.186", "H 0.829 3.592 1.986", "H -1.585 3.482 2.127", "H 0.862 0.880 -0.460", "H -3.034 -0.547 0.029", "H -2.237 -0.229 2.273", "H -1.103 -1.759 0.785", "H 1.994 1.182 3.567", "H 0.546 -0.630 3.905", "H -0.311 1.479 3.466", "H 0.205 -2.927 -0.651", "H 2.868 -0.556 0.337", "H 0.797 -1.719 -2.337", "H 1.599 -3.343 -1.184", "H 0.805 -1.726 -3.943", "H -0.330 -0.751 -3.196", "H 1.729 -1.678 0.108", "H 1.548 -0.464 1.335", "H -2.273 -0.781 -2.946", "H -1.589 0.578 -2.604"]}, "run_times": ["search by a learned potential (OrbMol-v2) plus a model of solvation (29 atoms): 897 s on 32 vCPUs (Intel Xeon).", "convergence of saddles, with the descents to their ends, by B3LYP-D4 in C-PCM water, in PySCF, 3 runs (29 atoms): 959 to 1,323 s each on 8 vCPUs (AMD EPYC, Intel Xeon).", "relaxation of the lowest candidates by B3LYP-D4 in C-PCM water, in PySCF, 3 runs (29 atoms): 418 to 586 s each on 8 vCPUs (AMD EPYC, Intel Xeon).", "vibrations by B3LYP-D4 in C-PCM water, in PySCF, 7 runs (14 to 29 atoms): 98 to 1,475 s each on 16 vCPUs (AMD EPYC, Intel Xeon).", "search by a learned potential (OrbMol-v2) plus a model of solvation, 3 runs (11 to 15 atoms): 21 to 392 s each on 16 vCPUs (AMD EPYC).", "relaxation of the lowest candidates by B3LYP-D4 in C-PCM water, in PySCF, 5 runs (2 to 15 atoms): 12 to 165 s each on 4 vCPUs (AMD EPYC, Intel Xeon).", "vibrations by B3LYP-D4 in C-PCM water, in PySCF, 4 runs (2 to 15 atoms): 7 to 311 s each on 4 vCPUs (AMD EPYC).", "search by a learned potential (OrbMol-v2) plus a model of solvation, 2 runs (2 to 5 atoms): 11 to 16 s each on 4 vCPUs (AMD EPYC).", "def2-TZVPD single points in PySCF, in four functionals in SMD water, and in ωB97M-V also in C-PCM and a vacuum, 11 runs (2 to 29 atoms): 11 to 918 s each on 4 vCPUs (AMD EPYC, Intel Xeon)."]}